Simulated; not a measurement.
{"formula": "Sr2GdSbO6", "space_group": "P2_1/c", "property": "orbital make-up of the electronic states", "method": {"name": "r²SCAN, with Löwdin's projections of the states", "program": "our DFT code", "known_error": "In our tests on 61 crystals, our DFT code and VASP agreed within 0.05 eV on a centre and 1 point on a share nine times in ten, but another choice of orbitals often changes a share by 10 to 60% of itself, and typically moves a centre by 0.1 eV, or by 0.3 for an early metal's d and 0.7 for a metal's p."}, "notes": ["Our DFT code projects the states on free atoms' orbitals, made orthogonal by Löwdin's method, and our own script averages over energy, so counts and shares are approximate.", "A shell's centre is the mean energy of the middle 80% of its filled states, over all its element's atoms, and its marks are the means around their 10% and 90% points. Its count includes its share of the bonds, so a formally empty shell has one too.", "What a shell has below the lowest energy that is counted, as in the 2s bands of N, O and F, is left out, so its count can be short.", "r²SCAN puts Gd's filled 4f states about 3 eV too high, and its empty ones too low.", "Energies are from the valence-band top, and states are counted down to −12 eV, or −17 for Sb 5s. A shell may have gaps between its marks, so its centre is a mean and needn't be a level. Weight in a distant band can pull a mark far out, and the centre too.", "The shares of the highest filled and the lowest empty state are means over any states that are degenerate with them. Those within 0.3 eV can differ, since a flatter band nearby can outweigh that state.", "The rest of the states lies in shells that aren't named, such as most elements' outer s, or in no orbital, as between the atoms. At the lowest empty state it is so large that the named shells are a poor description. Most metals' empty p shells aren't projected on, so their neighbours' counts and shares take in part of that weight.", "The empty d shell of Sr is projected on for the shares, and not for the counts.", "The d shells of Sr and Gd are wide enough to take in part of the neighbours' states, so their weight in the filled states can be too high.", "These states are calculated without spin–orbit coupling, which would split Gd 4f and Sb 5p.", "The remaining notes are on the crystal's structure and ground state.", "The gap in r²SCAN is typically 20 to 30% too narrow, by our tests.", "r²SCAN can choose the wrong magnetic order, or give one to a crystal that really has none."], "caution": "The crystal's structure or ground state is in some doubt; see the notes after the results.", "structure": {"cell": {"a": 5.841, "b": 5.915, "c": 10.124, "beta": 124.95}, "sites": [["Sr", "4e", 0.2594, 0.0367, 0.7504], ["Gd", "2a", 0, 0, 0], ["Sb", "2d", 0.5, 0, 0.5], ["O", "4e", 0.1863, 0.0241, 0.2674], ["O", "4e", 0.27, 0.6962, 0.0414], ["O", "4e", 0.3525, 0.2275, 0.0449]], "relaxed_in": "r²SCAN", "starting_structure": "a calculated one from the Open Quantum Materials Database"}, "values": {"filled_shells": {"Gd 5d": {"electrons_per_atom": 1.3, "centre_eV": -2.27, "lower_mark_eV": -4.4, "upper_mark_eV": -1.0}, "Gd 4f": {"electrons_per_atom": 7.1, "centre_eV": -1.74, "lower_mark_eV": -2.1, "upper_mark_eV": -0.8}, "Sb 5s": {"electrons_per_atom": 0.7, "centre_eV": -7.12, "lower_mark_eV": -8.8, "upper_mark_eV": -6.9}, "Sb 5p": {"electrons_per_atom": 1.1, "centre_eV": -3.95, "lower_mark_eV": -4.3, "upper_mark_eV": -3.3}, "O 2p": {"electrons_per_atom": 5.1, "centre_eV": -1.61, "lower_mark_eV": -4.1, "upper_mark_eV": -0.4}}, "shares_within_0.3_eV_of_the_valence_band_top_percent": {"O 2p": 88, "Gd 4f": 7, "Sr 4d": 2, "the rest": 2}, "shares_within_0.3_eV_of_the_conduction_band_bottom_percent": {"Sb 5s": 25, "O 2p": 19, "Gd 5d": 12, "Gd 4f": 5, "Sr 4d": 3, "the rest": 36}, "shares_of_the_highest_filled_state_percent": {"O 2p": 83, "Gd 4f": 14, "Sr 4d": 1, "the rest": 2}, "shares_of_the_lowest_empty_state_percent": {"Sb 5s": 16, "O 2p": 16, "Gd 5d": 1, "the rest": 66}}, "ground_state": {"method": "r²SCAN", "program": "our DFT code", "energy_above_hull_meV_per_atom": 0, "magnetic_order": "antiferromagnetic", "kind_of_order_is_decided_in_this_method": false}, "notes_on_the_results": {"notes": ["The remaining notes are on the crystal's structure and ground state.", "Learned potentials relaxed some other structures of this formula and put them higher, and DFT didn't calculate them, so one may still be lower.", "The magnetic order is undecided, since the lowest states are too close to rank with confidence.", "The gap depends on the order: in r²SCAN and on the same k-points, another state, with a net moment of 7.0 μB per formula unit, has a gap that is 0.17 eV narrower."]}, "run_times": {"this_property": ["Our DFT code, r²SCAN single point with density of states, 2 runs (20 atoms, 75 k-points, 700-point k-mesh for the density of states, spin-polarised): 2.4 to 2.5 min each on 16 vCPUs (AMD EPYC).", "Of these, the runs added for the analysis of the shells (methods run: r²SCAN) used 38 vCPU-minutes.", "Of these, the runs added for the analysis of the band edges (methods run: r²SCAN) used 39 vCPU-minutes.", "A calculation may also rest on runs that weren't added for it."]}}